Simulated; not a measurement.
{"formula": "C28H20N4O10", "space_group": "P-1", "property": "refractive index and optical absorption", "method": {"name": "r²SCAN+rVV10 by independent particles, moved to HSE06's gap, without excitons, local fields, phonons or spin–orbit coupling", "program": "dft", "known_error": "In our tests on three crystals of molecules or rare-gas atoms the refractive index was 6 to 9% too high, partly because their relaxed cells are denser than the measured ones."}, "notes": ["Local fields, which are strong in a molecule or a molecular ion, would lower the index most along its bonds, and can halve the birefringence, though they hardly changed a carbonate's.", "The onsets rest on HSE06's gap, which is too narrow in such crystals, and leave out excitons, which lower a real edge and so take back much of that error, or reverse it. In our two tests, that gap lay 0.3 and 0.4 eV above the measured edge of absorption.", "Coordinates of k are in the reciprocal axes of the conventional cell."], "caution": "Some of these results are doubtful; see the notes after them.", "structure": {"cell": {"a": 8.058, "b": 8.79, "c": 9.142, "alpha": 110.48, "beta": 104.57, "gamma": 96.54}, "sites": [["C", "2i", 0.0171, 0.2496, 0.0741], ["C", "2i", 0.034, 0.4459, 0.9431], ["C", "2i", 0.0498, 0.6436, 0.8134], ["C", "2i", 0.0573, 0.2928, 0.9531], ["C", "2i", 0.0748, 0.4934, 0.8218], ["C", "2i", 0.1244, 0.1787, 0.8336], ["C", "2i", 0.1343, 0.3769, 0.6977], ["C", "2i", 0.273, 0.8345, 0.4535], ["C", "2i", 0.3097, 0.9265, 0.3609], ["C", "2i", 0.3102, 0.6798, 0.4229], ["C", "2i", 0.384, 0.6132, 0.2975], ["C", "2i", 0.3854, 0.8576, 0.234], ["C", "2i", 0.4209, 0.7022, 0.2045], ["C", "2i", 0.4212, 0.9526, 0.1342], ["H", "2i", 0.0379, 0.133, 0.0822], ["H", "2i", 0.0792, 0.6763, 0.7175], ["H", "2i", 0.2294, 0.1316, 0.4864], ["H", "2i", 0.2173, 0.8895, 0.5511], ["H", "2i", 0.2826, 0.6082, 0.4926], ["H", "2i", 0.3156, 0.1525, 0.34], ["H", "2i", 0.3018, 0.9827, 0.0728], ["H", "2i", 0.4749, 0.6463, 0.1064], ["H", "2i", 0.4739, 0.8806, 0.0402], ["H", "2i", 0.5153, 0.0717, 0.2104], ["O", "2i", 0.1495, 0.0449, 0.8274], ["O", "2i", 0.1593, 0.2292, 0.7145], ["O", "2i", 0.1607, 0.3945, 0.5804], ["O", "2i", 0.3744, 0.3703, 0.3371], ["O", "2i", 0.4823, 0.3925, 0.1484], ["N", "2i", 0.2698, 0.0761, 0.3889], ["N", "2i", 0.4165, 0.4509, 0.2597]], "relaxed_in": "r²SCAN+rVV10", "starting_structure": "a measured one from the Crystallography Open Database"}, "values": {"refractive_index_at_long_wavelengths": 2.03, "electronic_permittivity": 4.13, "refractive_index_at_589_nm": 2.25, "refractive_index_at_589_nm_by_polarisation": {"at 42° from a": 1.52, "at 20° from c": 2.16, "at 21° from b": 2.88}, "birefringence_at_long_wavelengths": 0.819, "birefringence_at_589_nm": 1.362, "abbe_number": null, "onset_of_direct_absorption_at_1_per_μm_eV": 1.6, "onset_above_band_gap_eV": 0.02, "onset_of_direct_absorption_at_10_per_μm_eV": 2.65, "direct_absorption_at_589_nm_per_μm": 0, "efficiency_of_an_ideal_solar_cell_0.5_μm_thick_by_direct_absorption_percent": 15.2}, "ground_state": {"method": "r²SCAN+rVV10", "program": "dft", "energy_above_hull_meV_per_atom": 302, "magnetic_order": "none"}, "notes_on_the_results": {"notes": ["Every transition is moved up by 0.57 eV, which makes the least direct gap 1.60 eV, as in HSE06. That is also its band gap, to within 0.02 eV.", "The transition across r²SCAN+rVV10's least direct gap, at a point near k = (−0.5, 0.25, 0.04), is weak: its Kane energy 2|p|²/m is 0.03 eV, as a mean over polarisations. No transition at that point up to 3.0 eV higher has a mean Kane energy of 1 eV.", "Some polarisation reaches 1 per μm at 1.60 eV, but from 1.94 to 2.59 eV none does, and only at 3.02 eV do they all. The first polarisation lies at 40° from c and the last at 34° from a, 86° apart. In between, the strongest absorption falls back to 0.00 per μm, at 2.09 eV.", "Up to 9 eV, the mean ε₂, smoothed by 0.1 eV, has 8 peaks, of which the lowest in energy and the most prominent are 0.61 at 1.7 eV, 7.0 at 3.2 eV, 3.8 at 5.8 eV and 2.6 at 7.3 eV.", "The mean index rises by 0.7093 from 656 to 486 nm, for an Abbe number of 1.8, which doesn't count, since the crystal absorbs at or near those wavelengths.", "Sunlight (AM1.5G) offers 26.1 mA/cm² above the band gap of 1.58 eV, of which a film 500 nm thick on a mirror, with no reflection at its front, absorbs 13.0. With only the radiative loss of a perfect absorber with that gap, a film's efficiency would be 15.2%.", "A weaker band lies below the main absorption, and the onset at 1 per μm may be either's.", "The remaining notes are on the crystal's structure and ground state.", "In our tests on crystals of molecules, so narrow a gap in r²SCAN+rVV10 was typically 25 to 40% narrower than HSE06's, which may itself be too narrow."]}, "run_times": {"this_property": ["HSE06 single point with band energies (62 atoms, 3×3×3 k-mesh, bands at 9 k-points): 1.9 min on 32 vCPUs (AMD EPYC).", "r²SCAN+rVV10 single point with independent-particle optics (62 atoms, 36 k-points, 249 bands, k·p interpolation between the k-points): 53 s on 16 vCPUs (AMD EPYC).", "r²SCAN+rVV10 single point with independent-particle optics (62 atoms, 36 k-points, 1 k-point for the optics, 74 empty bands): 44 s on 16 vCPUs (AMD EPYC).", "Together these used 87 vCPU-minutes."]}}